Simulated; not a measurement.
{"formula": "Ti3Mo2Si3", "space_group": "Amm2", "property": "Bader charges", "method": {"name": "r²SCAN, with Bader's analysis of the density", "program": "our DFT code", "known_error": "In our tests on over 100 crystals, our DFT code's and VASP's mean charges of an element differed by 0.01 e in the median, and by about 0.3 e at most, in perchlorates, where our DFT code's match a calculation with all the electrons."}, "notes": ["Sites are numbered by element in the order of the structure's list, and are given only where an element's atoms differ by 0.05 e or more.", "A Bader charge is not an oxidation state: in a salt it's usually smaller, and in an alloy it also counts how the atoms share the space.", "Our own script averages the atoms' charges, and gives any maximum of the density on a bond between two like atoms of a non-metal or metalloid to those atoms.", "Electrons between the atoms, as in an electride, count as an atom's unless the density has a maximum there."], "caution": "The crystal's structure or ground state is in some doubt; see the notes after the results.", "structure": {"cell": {"a": 5.033, "b": 12.637, "c": 7.417}, "sites": [["Ti", "4d", 0, 0.1147, 0], ["Ti", "8f", 0.2503, 0.1664, 0.3871], ["Mo", "2a", 0, 0, 0.6351], ["Mo", "2b", 0.5, 0, 0.1537], ["Mo", "4e", 0.5, 0.1315, 0.7569], ["Si", "2a", 0, 0, 0.2836], ["Si", "2b", 0.5, 0, 0.501], ["Si", "4d", 0, 0.199, 0.6863], ["Si", "4e", 0.5, 0.1936, 0.0804]], "relaxed_in": "r²SCAN", "starting_structure": "a calculated one from the Materials Project"}, "values": {"mean_charges_e": {"Ti": 1.2, "Mo": 0.1, "Si": -1.26}, "charges_of_unlike_sites_e": {"Ti1": 1.28, "Ti2": 1.16, "Mo1": 0.11, "Mo2": 0.0, "Mo3": 0.14, "Si1": -1.38, "Si2": -1.06, "Si3": -1.35, "Si4": -1.21}, "mean_basin_volumes_Å3": {"Ti": 10.1, "Mo": 17.6, "Si": 17.5}}, "ground_state": {"method": "r²SCAN", "program": "our DFT code", "energy_above_hull_meV_per_atom": 93, "magnetic_order": "ferromagnetic", "kind_of_order_is_decided_in_this_method": false}, "notes_on_the_results": {"notes": ["The remaining notes are on the crystal's structure and ground state.", "The magnetic order is undecided, since a rougher run with opposed spins, which are slight within the atomic spheres, ended near or below parallel spins and wasn't followed up. DFT often gives a metal weak moments that the real one lacks, so this one's may not be real."]}, "run_times": {"this_property": ["Our DFT code, r²SCAN single point with Bader charges (16 atoms, 384 k-points, spin-polarised): 72 s on 16 vCPUs (AMD EPYC)."]}}